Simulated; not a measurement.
{"formula": "K5AgI4", "space_group": "I4/mmm", "property": "orbital make-up of the electronic states", "method": {"name": "r²SCAN+rVV10, with Löwdin's projections of the states", "program": "our DFT code", "known_error": "In our tests on 61 crystals, our DFT code and VASP agreed within 0.05 eV on a centre and 1 point on a share nine times in ten, but another choice of orbitals often changes a share by 10 to 60% of itself, and typically moves a centre by 0.1 eV, or by 0.3 for an early metal's d and 0.7 for a metal's p."}, "notes": ["Our DFT code projects the states on free atoms' orbitals, made orthogonal by Löwdin's method, and our own script averages over energy, so counts and shares are approximate.", "A shell's centre is the mean energy of the middle 80% of its filled states, over all its element's atoms, and its marks are the means around their 10% and 90% points. Its count includes its share of the bonds, so a formally empty shell has one too.", "Energies are from the valence-band top, and states are counted down to −12 eV, or −17 for K 3p and I 5p. A shell may have gaps between its marks, so its centre is a mean and needn't be a level. Weight in a distant band can pull a mark far out, and the centre too.", "The shares of the highest filled and the lowest empty state are means over any states that are degenerate with them. Those within 0.3 eV can differ, since a flatter band nearby can outweigh that state.", "These states are calculated without spin–orbit coupling, which would split I 5p.", "The remaining notes are on the crystal's structure and ground state.", "r²SCAN+rVV10 puts Cu's and Ag's filled d levels too high, so such a compound's gap is typically 1 to 2 eV too narrow, and can close."], "caution": "Some of these results are doubtful; see the notes after them.", "values": {"filled_shells": {"K 3p": {"electrons_per_atom": 6.0, "centre_eV": -14.1, "lower_mark_eV": -14.2, "upper_mark_eV": -14.1}, "Ag 4d": {"electrons_per_atom": 10.0, "centre_eV": -2.93, "lower_mark_eV": -3.0, "upper_mark_eV": -2.8}, "I 5p": {"electrons_per_atom": 5.7, "centre_eV": -2.45, "lower_mark_eV": -3.0, "upper_mark_eV": -2.1}}, "shares_within_0.3_eV_of_the_valence_band_top_percent": {"I 5p": 3, "the rest": 97}, "shares_within_0.3_eV_of_the_conduction_band_bottom_percent": {"I 5p": 4, "the rest": 96}, "shares_of_the_highest_filled_state_percent": {"the rest": 100}, "shares_of_the_lowest_empty_state_percent": {"I 5p": 4, "the rest": 96}}, "structure": {"cell": {"a": 4.937, "c": 34.913}, "sites": [["K", "2a", 0, 0, 0], ["K", "4e", 0, 0, 0.2], ["K", "4e", 0, 0, 0.401], ["Ag", "2b", 0, 0, 0.5], ["I", "4e", 0, 0, 0.0998], ["I", "4e", 0, 0, 0.3004]], "relaxed_in": "r²SCAN+rVV10", "starting_structure": "a calculated one from the Alexandria database"}, "ground_state": {"method": "r²SCAN+rVV10", "program": "our DFT code", "energy_above_hull_meV_per_atom": 65, "magnetic_order": "none"}, "notes_on_the_results": {"notes": ["The highest energy at which K 3p holds most of the states is −14.05 eV, and the next band begins 1.35 eV above that.", "The rest of the states lies in shells that aren't named, such as most elements' outer s, or in no orbital, as between the atoms. At the valence-band top and conduction-band bottom it is so large that the named shells are a poor description. Most metals' empty p shells aren't projected on, so their neighbours' counts and shares take in part of that weight."]}, "run_times": {"this_property": ["Our DFT code, r²SCAN+rVV10 single point with density of states (10 atoms, 5×5×5 k-mesh, 12×12×12 k-mesh for the density of states): 56 s on 16 vCPUs (Intel Xeon)."]}}